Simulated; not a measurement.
{"material": "amorphous Bi₅₀Ti₅₀ oxide", "nominal_atomic_percent": {"Bi": 18.18, "O": 63.64, "Ti": 18.18}, "how_its_cells_were_made": "The learned potential PET-MAD-S 1.6 cooled 6 melts of about 99 atoms (starting temperature 3200 to 4000 K) at 70 to 87 K/ps, with its pressure corrected to DFT's, to 45% of their starting temperature, and then to 300 K in a few ps. VASP, in r²SCAN+rVV10 without spin, then relaxed each glass's atoms and volume at 0 K. Springs kept the hot anions from pairing. So fast a quench leaves more disorder than a real glass has, and the composition may really crystallise or unmix.", "cell": "Number 3 of 6. One cell's values scatter about the glass's.", "atoms_in_the_cell": {"Bi": 18, "O": 63, "Ti": 18}, "structure": {"method": "A learned potential's quench, last relaxed in r²SCAN+rVV10 by our DFT code.", "cubic_cell_side_angstrom": 11.133, "positions_angstrom": {"Bi": [[2.26, 4.07, 2.47], [9.75, 10.6, 4.99], [7.5, 1.38, 7.9], [5.25, 11.05, 10.98], [1.18, 2.05, 6.48], [5.93, 7.1, 7.51], [4.41, 0.1, 7.19], [9.72, 5.92, 0.64], [5.07, 3.62, 5.93], [1.72, 9.44, 4.96], [5.72, 3.83, 9.88], [3.99, 6.73, 0.1], [1.38, 5.37, 9.33], [1.3, 0.59, 2.25], [2.94, 8.5, 8.28], [9.48, 9.9, 1.2], [10.0, 7.19, 6.5], [6.48, 4.88, 2.42]], "O": [[2.79, 10.78, 3.57], [2.26, 8.17, 10.57], [0.61, 9.88, 0.59], [8.82, 6.03, 4.9], [7.5, 3.86, 0.79], [4.9, 8.89, 7.36], [9.63, 3.5, 10.5], [0.61, 2.67, 2.7], [7.13, 2.18, 9.88], [10.62, 10.47, 3.05], [3.82, 6.28, 5.82], [3.63, 8.57, 4.29], [8.05, 3.65, 3.54], [3.99, 5.79, 2.97], [7.71, 0.26, 3.91], [6.08, 6.36, 0.63], [10.37, 4.94, 2.41], [9.73, 9.31, 9.71], [3.78, 1.82, 5.52], [0.01, 0.94, 8.05], [5.33, 10.95, 5.14], [7.43, 8.95, 11.09], [2.72, 1.65, 7.99], [3.09, 4.13, 10.16], [7.01, 1.19, 1.24], [2.67, 10.17, 6.69], [4.32, 1.78, 10.34], [5.5, 8.29, 2.97], [1.48, 1.15, 10.56], [7.8, 9.03, 2.65], [0.85, 3.31, 9.31], [4.55, 6.89, 9.19], [7.67, 8.02, 8.24], [0.85, 6.88, 5.83], [10.29, 5.78, 9.29], [9.27, 2.58, 8.23], [10.86, 9.38, 6.77], [6.97, 8.68, 5.15], [8.75, 10.73, 7.9], [2.01, 4.28, 4.51], [7.21, 3.33, 6.1], [9.55, 8.39, 4.68], [9.2, 2.0, 2.04], [3.22, 2.13, 2.69], [0.8, 6.12, 0.44], [9.61, 0.96, 10.62], [10.1, 3.14, 4.94], [4.8, 8.65, 0.73], [7.82, 6.6, 2.31], [7.39, 4.98, 8.96], [1.98, 4.61, 7.26], [9.48, 4.84, 6.98], [3.64, 10.23, 9.46], [10.29, 7.92, 1.35], [3.12, 10.58, 0.98], [5.16, 10.79, 2.66], [5.75, 2.27, 3.63], [6.31, 6.25, 4.44], [0.71, 0.42, 5.14], [2.28, 8.2, 2.15], [1.14, 9.84, 9.03], [5.21, 3.12, 7.94], [6.54, 10.76, 9.17]], "Ti": [[7.94, 9.47, 9.23], [6.37, 9.98, 3.99], [7.96, 7.5, 4.03], [4.59, 6.92, 4.19], [3.83, 9.34, 2.43], [8.35, 2.32, 0.25], [2.7, 2.36, 9.67], [6.63, 8.03, 1.32], [8.67, 4.2, 5.44], [2.0, 10.46, 10.55], [1.06, 7.98, 0.85], [7.41, 1.75, 2.91], [4.3, 1.1, 3.81], [10.6, 2.04, 9.56], [9.09, 4.49, 8.77], [10.06, 3.33, 3.07], [2.11, 5.56, 5.79], [10.62, 10.26, 8.33]]}}, "density": {"method": "The volume that VASP's r²SCAN+rVV10 gave after the learned potential's quench.", "known_error": "It was 4% from the measured density (root mean square) in 45 oxide glasses and dense films.", "g_per_cm3": 6.78}, "thermal_conductivity": {"method": "Calculated by the harmonic theory of Allen and Feldman, in r²SCAN+rVV10 without spin, by our plane-wave PAW DFT code. That relaxed the cell's atoms again at its volume, to 0.003 eV/Å, and found its force constants by perturbation theory, at 500 eV and Γ. They were interpolated to 4×4×4 wavevectors, with the long-ranged forces of the Born charges. A mode's diffusivity sums its couplings to the others by the heat flux, and we gave that sum's delta function a Gaussian's standard deviation of 1 meV, which is four spacings of the lower half of the modes. The modes have Bose–Einstein statistics, and the structure is frozen at every temperature. Anharmonicity, the long free paths of sound waves, any electrons' heat and a film's interfaces are left out.", "known_error": "It usually reads low, and it failed its check on films. For about 55 bulk oxide glasses at room temperature, it gave a median 0.8 of the measured value, and 0.65 to 1.1 for eight in ten. About a quarter of those were measured as diffusivities, which we multiplied by our own heat capacities. For 19 oxide and nitride films the median was 0.8 too, but that range was 0.5 to 1.6, and it predicted the changes between one laboratory's films no better than assuming none. In–Zn and In–Ga–Zn oxides read 0.45 to 0.75, and no oxide of Hf or Zr could be checked. Other temperatures are nearly unchecked, and the cold values can be much lower still, as Si₃N₄'s was at 100 K.", "cautions": ["Some of these results are doubtful; see the notes after them."], "at_300_k_w_per_m_k": 0.708, "along_x_y_and_z_at_300_k_w_per_m_k": [0.797, 0.659, 0.668], "by_temperature_w_per_m_k": {"100 K": 0.33, "150 K": 0.469, "200 K": 0.575, "250 K": 0.652, "300 K": 0.708, "400 K": 0.778, "500 K": 0.817, "600 K": 0.841}, "notes_on_the_results": {"cautions": ["In this cell, some interpolated modes away from Γ are imaginary, and are left out."]}}, "dielectric_response": {"method": "Perturbation theory in r²SCAN+rVV10 by our DFT code, on a shifted 2×2×2 mesh, with the ions' part from the harmonic modes at Γ. One soft mode can dominate that part in a cell.", "known_error": "These weren't themselves checked against measurements. In 356 oxide cells both constants were a median 2% above those of a method in VASP, whose static constant erred by about 25% against measured oxides. That one was 1.6 to 1.8 times too high for five of nine films with much La or Zr, and only 0.4 to 0.6 of the four highest measured constants, those of Nb₂O₅, SrTa₂O₆, LaLuO₃ and a bismuth borate.", "electronic_dielectric_constant": 5.54, "static_dielectric_constant": 34.8, "mean_born_charges_e": {"Bi": 4.49, "O": -2.69, "Ti": 4.94}}, "run_times": ["r²SCAN+rVV10 relaxation, perturbation theory with a field and Allen–Feldman sums in our DFT code (99 atoms): 641 s on 16 vCPUs (AMD EPYC)."]}